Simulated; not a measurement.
{"material": "amorphous Sc₀.₆Ta₀.₄O₁.₉ on GaN", "family": "amorphous insulators on GaN and silicon carbide", "design": {"channel": "GaN", "host": "Sc", "guest": "Ta", "share": 0.4, "nitrogen": 0}, "what": "one periodic stack of amorphous Sc₀.₆Ta₀.₄O₁.₉ and GaN(0001), with two interfaces", "formula": "Ga120Sc23Ta15H18N120O81", "method": "Quenched from the melt with the learned potential PET-MAD, and partly relaxed in r²SCAN with the channel's inner planes held. The barriers use this stack's line-up, HSE06 edges for the channel, and dielectric-dependent PBE0 edges for the vibrating glass. The channel is two mirrored halves, whose backs are capped with hydrogen and face each other across a gap.", "check_against_measurements": {"summary": "Barriers for holes were compared with 18 photoemission values from three groups, mostly of simple oxides on GaN. A change of insulator within one group's values was 0.63 eV off, against 1.03 eV for predicting no change, but among the metal oxides alone it was hardly better than predicting no change. Barriers for electrons failed the same check (1.6 eV off, no better than no change), and oxynitrides, the interface's own dipole and the other properties are unchecked.", "properties": {"barrier for holes": {"bar": "missed, with an error in a change of 0.63 eV, where 0.5 was allowed and predicting no change gives 1.03", "least_change_taken_as_resolved": "0.65 eV"}}, "failed": {"barrier for electrons": "an error in a change of 1.63 eV, against a bar of 0.50 and 1.60 for predicting no change"}}, "known_limit": "Against 12 measured cases on GaN and SiC, ten of this method's conduction edges were within about 0.8 eV, as often high as low. MgO's was about 3 eV too low, and that of an oxide of Al and Ti 1.5 eV too high. So a change in the barrier for electrons between insulators was no better than predicting none.", "caveats": ["By our own rule, a cell is partly crystallised if its cations' strongest Bragg peak is over half a perfect crystal's. Glassy ones have 0.15 to 0.4 of it, and some lie between.", "The hybrid's gaps of these glasses can miss those of real films by about 2 eV either way. Silica's is 9.9 eV against a measured 8.9 (Afanas'ev and Stesmans, 2000), and MgO's barriers on GaN are 2.3 eV for holes and 0.1 for electrons, against a measured 1.2 and 2.8 (Supardan and colleagues, 2019)."], "quench_ps": 13.8, "partly_crystallised": false, "strongest_bragg_peak_of_the_cations": 0.234, "barriers_ev": {"electrons": 1.31, "holes": 1.311}, "r2scan_gap_at_one_k_point_ev": 2.283, "largest_force_left_ev_angstrom": 0.553, "structure_from_learned_potential": {"lattice_angstrom": [[9.567, 5.524, 0.0], [-9.567, 5.524, 0.0], [0.0, 0.0, 46.978]], "sites_fractional": [["Ga", 0.9982, 0.5062, 0.5977], ["Ga", 0.1628, 0.8384, 0.5974], ["Ga", 0.9963, 0.004, 0.5954], ["Ga", 0.165, 0.3395, 0.598], ["Ga", 0.3326, 0.6747, 0.5999], ["Ga", 0.3275, 0.1706, 0.5977], ["Ga", 0.4966, 0.5003, 0.5973], ["Ga", 0.6689, 0.8363, 0.5965], ["Ga", 0.4953, 0.0019, 0.5949], ["Ga", 0.6628, 0.3343, 0.5948], ["Ga", 0.8292, 0.6656, 0.5976], ["Ga", 0.83, 0.1679, 0.5985], ["N", 0.1666, 0.6729, 0.584], ["N", 0.3272, 0.0042, 0.5833], ["N", 0.1635, 0.1734, 0.5831], ["N", 0.3328, 0.5074, 0.5847], ["N", 0.5001, 0.8347, 0.5841], ["N", 0.4939, 0.3338, 0.5831], ["N", 0.6633, 0.6651, 0.5838], ["N", 0.8309, 0.004, 0.5828], ["N", 0.6642, 0.1675, 0.5825], ["N", 0.8319, 0.5016, 0.583], ["N", 0.9945, 0.8335, 0.5836], ["N", 0.9976, 0.3377, 0.5849], ["Ga", 0.1671, 0.6675, 0.5425], ["Ga", 0.332, 0.0007, 0.5419], ["Ga", 0.1668, 0.1681, 0.5419], ["Ga", 0.3333, 0.5014, 0.5427], ["Ga", 0.4997, 0.8325, 0.5423], ["Ga", 0.4987, 0.3331, 0.5418], ["Ga", 0.6664, 0.666, 0.5421], ["Ga", 0.833, 0.0009, 0.5418], ["Ga", 0.6671, 0.1667, 0.5416], ["Ga", 0.8338, 0.5005, 0.5418], ["Ga", 0.9993, 0.833, 0.5421], ["Ga", 0.9996, 0.3337, 0.5428], ["N", 0.0, 0.5, 0.5283], ["N", 0.1667, 0.8333, 0.5283], ["N", 0.0, 0.0, 0.5283], ["N", 0.1667, 0.3333, 0.5283], ["N", 0.3333, 0.6667, 0.5283], ["N", 0.3333, 0.1667, 0.5283], ["N", 0.5, 0.5, 0.5283], ["N", 0.6667, 0.8333, 0.5283], ["N", 0.5, 0.0, 0.5283], ["N", 0.6667, 0.3333, 0.5283], ["N", 0.8333, 0.6667, 0.5283], ["N", 0.8333, 0.1667, 0.5283], ["Ga", 0.0, 0.5, 0.4867], ["Ga", 0.1667, 0.8333, 0.4867], ["Ga", 0.0, 0.0, 0.4867], ["Ga", 0.1667, 0.3333, 0.4867], ["Ga", 0.3333, 0.6667, 0.4867], ["Ga", 0.3333, 0.1667, 0.4867], ["Ga", 0.5, 0.5, 0.4867], ["Ga", 0.6667, 0.8333, 0.4867], ["Ga", 0.5, 0.0, 0.4867], ["Ga", 0.6667, 0.3333, 0.4867], ["Ga", 0.8333, 0.6667, 0.4867], ["Ga", 0.8333, 0.1667, 0.4867], ["N", 0.1667, 0.6667, 0.4731], ["N", 0.3333, 1.0, 0.4731], ["N", 0.1667, 0.1667, 0.4731], ["N", 0.3333, 0.5, 0.4731], ["N", 0.5, 0.8333, 0.4731], ["N", 0.5, 0.3333, 0.4731], ["N", 0.6667, 0.6667, 0.4731], ["N", 0.8333, 1.0, 0.4731], ["N", 0.6667, 0.1667, 0.4731], ["N", 0.8333, 0.5, 0.4731], ["N", 0.0, 0.8333, 0.4731], ["N", 1.0, 0.3333, 0.4731], ["Ga", 0.1667, 0.6667, 0.4314], ["Ga", 0.3333, 1.0, 0.4314], ["Ga", 0.1667, 0.1667, 0.4314], ["Ga", 0.3333, 0.5, 0.4314], ["Ga", 0.5, 0.8333, 0.4314], ["Ga", 0.5, 0.3333, 0.4314], ["Ga", 0.6667, 0.6667, 0.4314], ["Ga", 0.8333, 1.0, 0.4314], ["Ga", 0.6667, 0.1667, 0.4314], ["Ga", 0.8333, 0.5, 0.4314], ["Ga", 0.0, 0.8333, 0.4314], ["Ga", 1.0, 0.3333, 0.4314], ["N", 0.0, 0.5, 0.4178], ["N", 0.1667, 0.8333, 0.4178], ["N", 0.0, 0.0, 0.4178], ["N", 0.1667, 0.3333, 0.4178], ["N", 0.3333, 0.6667, 0.4178], ["N", 0.3333, 0.1667, 0.4178], ["N", 0.5, 0.5, 0.4178], ["N", 0.6667, 0.8333, 0.4178], ["N", 0.5, 0.0, 0.4178], ["N", 0.6667, 0.3333, 0.4178], ["N", 0.8333, 0.6667, 0.4178], ["N", 0.8333, 0.1667, 0.4178], ["Ga", 0.0, 0.5, 0.3761], ["Ga", 0.1667, 0.8333, 0.3761], ["Ga", 0.0, 0.0, 0.3761], ["Ga", 0.1667, 0.3333, 0.3761], ["Ga", 0.3333, 0.6667, 0.3761], ["Ga", 0.3333, 0.1667, 0.3761], ["Ga", 0.5, 0.5, 0.3761], ["Ga", 0.6667, 0.8333, 0.3761], ["Ga", 0.5, 0.0, 0.3761], ["Ga", 0.6667, 0.3333, 0.3761], ["Ga", 0.8333, 0.6667, 0.3761], ["Ga", 0.8333, 0.1667, 0.3761], ["N", 0.1667, 0.6667, 0.3625], ["N", 0.3333, 1.0, 0.3625], ["N", 0.1667, 0.1667, 0.3625], ["N", 0.3333, 0.5, 0.3625], ["N", 0.5, 0.8333, 0.3625], ["N", 0.5, 0.3333, 0.3625], ["N", 0.6667, 0.6667, 0.3625], ["N", 0.8333, 1.0, 0.3625], ["N", 0.6667, 0.1667, 0.3625], ["N", 0.8333, 0.5, 0.3625], ["N", 0.0, 0.8333, 0.3625], ["N", 1.0, 0.3333, 0.3625], ["H", 0.3333, 1.0, 0.3408], ["H", 0.1667, 0.1667, 0.3408], ["H", 0.3333, 0.5, 0.3408], ["H", 0.5, 0.8333, 0.3408], ["H", 0.6667, 0.6667, 0.3408], ["H", 0.6667, 0.1667, 0.3408], ["H", 0.8333, 0.5, 0.3408], ["H", 0.0, 0.8333, 0.3408], ["H", 1.0, 0.3333, 0.3408], ["Ga", 0.9893, 0.496, 0.9989], ["Ga", 0.1612, 0.828, 0.9995], ["Ga", 0.999, 0.0011, 0.0002], ["Ga", 0.162, 0.3327, 0.0003], ["Ga", 0.3318, 0.6703, 0.0019], ["Ga", 0.3337, 0.1655, 0.9998], ["Ga", 0.4902, 0.4946, 0.0008], ["Ga", 0.6577, 0.8327, 0.9993], ["Ga", 0.4972, 0.0027, 0.0032], ["Ga", 0.6635, 0.3315, 0.0017], ["Ga", 0.8244, 0.6657, 0.9971], ["Ga", 0.8323, 0.1633, 0.9991], ["N", 0.1595, 0.6617, 0.0135], ["N", 0.3266, 0.9967, 0.0142], ["N", 0.168, 0.1682, 0.0137], ["N", 0.3269, 0.5013, 0.0143], ["N", 0.4972, 0.8355, 0.0151], ["N", 0.4966, 0.3309, 0.0142], ["N", 0.6583, 0.665, 0.0123], ["N", 0.8287, 0.9947, 0.0132], ["N", 0.6687, 0.1672, 0.0142], ["N", 0.8271, 0.5019, 0.0133], ["N", 0.9935, 0.8295, 0.0125], ["N", 0.9947, 0.3325, 0.0132], ["Ga", 0.1654, 0.6659, 0.0551], ["Ga", 0.3318, 0.9995, 0.0556], ["Ga", 0.1673, 0.1671, 0.0551], ["Ga", 0.3323, 0.5, 0.0556], ["Ga", 0.5003, 0.8334, 0.0561], ["Ga", 0.4994, 0.3328, 0.0555], ["Ga", 0.6662, 0.6667, 0.0545], ["Ga", 0.8327, 0.9992, 0.0549], ["Ga", 0.6681, 0.1672, 0.0556], ["Ga", 0.8331, 0.5011, 0.0549], ["Ga", 0.9988, 0.8324, 0.0545], ["Ga", 0.9993, 0.3335, 0.0548], ["N", 0.0, 0.5, 0.0689], ["N", 0.1667, 0.8333, 0.0689], ["N", 0.0, 0.0, 0.0689], ["N", 0.1667, 0.3333, 0.0689], ["N", 0.3333, 0.6667, 0.0689], ["N", 0.3333, 0.1667, 0.0689], ["N", 0.5, 0.5, 0.0689], ["N", 0.6667, 0.8333, 0.0689], ["N", 0.5, 0.0, 0.0689], ["N", 0.6667, 0.3333, 0.0689], ["N", 0.8333, 0.6667, 0.0689], ["N", 0.8333, 0.1667, 0.0689], ["Ga", 0.0, 0.5, 0.1106], ["Ga", 0.1667, 0.8333, 0.1106], ["Ga", 0.0, 0.0, 0.1106], ["Ga", 0.1667, 0.3333, 0.1106], ["Ga", 0.3333, 0.6667, 0.1106], ["Ga", 0.3333, 0.1667, 0.1106], ["Ga", 0.5, 0.5, 0.1106], ["Ga", 0.6667, 0.8333, 0.1106], ["Ga", 0.5, 0.0, 0.1106], ["Ga", 0.6667, 0.3333, 0.1106], ["Ga", 0.8333, 0.6667, 0.1106], ["Ga", 0.8333, 0.1667, 0.1106], ["N", 0.1667, 0.6667, 0.1242], ["N", 0.3333, 1.0, 0.1242], ["N", 0.1667, 0.1667, 0.1242], ["N", 0.3333, 0.5, 0.1242], ["N", 0.5, 0.8333, 0.1242], ["N", 0.5, 0.3333, 0.1242], ["N", 0.6667, 0.6667, 0.1242], ["N", 0.8333, 1.0, 0.1242], ["N", 0.6667, 0.1667, 0.1242], ["N", 0.8333, 0.5, 0.1242], ["N", 0.0, 0.8333, 0.1242], ["N", 1.0, 0.3333, 0.1242], ["Ga", 0.1667, 0.6667, 0.1659], ["Ga", 0.3333, 1.0, 0.1659], ["Ga", 0.1667, 0.1667, 0.1659], ["Ga", 0.3333, 0.5, 0.1659], ["Ga", 0.5, 0.8333, 0.1659], ["Ga", 0.5, 0.3333, 0.1659], ["Ga", 0.6667, 0.6667, 0.1659], ["Ga", 0.8333, 1.0, 0.1659], ["Ga", 0.6667, 0.1667, 0.1659], ["Ga", 0.8333, 0.5, 0.1659], ["Ga", 0.0, 0.8333, 0.1659], ["Ga", 1.0, 0.3333, 0.1659], ["N", 0.0, 0.5, 0.1795], ["N", 0.1667, 0.8333, 0.1795], ["N", 0.0, 0.0, 0.1795], ["N", 0.1667, 0.3333, 0.1795], ["N", 0.3333, 0.6667, 0.1795], ["N", 0.3333, 0.1667, 0.1795], ["N", 0.5, 0.5, 0.1795], ["N", 0.6667, 0.8333, 0.1795], ["N", 0.5, 0.0, 0.1795], ["N", 0.6667, 0.3333, 0.1795], ["N", 0.8333, 0.6667, 0.1795], ["N", 0.8333, 0.1667, 0.1795], ["Ga", 0.0, 0.5, 0.2211], ["Ga", 0.1667, 0.8333, 0.2211], ["Ga", 0.0, 0.0, 0.2211], ["Ga", 0.1667, 0.3333, 0.2211], ["Ga", 0.3333, 0.6667, 0.2211], ["Ga", 0.3333, 0.1667, 0.2211], ["Ga", 0.5, 0.5, 0.2211], ["Ga", 0.6667, 0.8333, 0.2211], ["Ga", 0.5, 0.0, 0.2211], ["Ga", 0.6667, 0.3333, 0.2211], ["Ga", 0.8333, 0.6667, 0.2211], ["Ga", 0.8333, 0.1667, 0.2211], ["N", 0.1667, 0.6667, 0.2348], ["N", 0.3333, 1.0, 0.2348], ["N", 0.1667, 0.1667, 0.2348], ["N", 0.3333, 0.5, 0.2348], ["N", 0.5, 0.8333, 0.2348], ["N", 0.5, 0.3333, 0.2348], ["N", 0.6667, 0.6667, 0.2348], ["N", 0.8333, 1.0, 0.2348], ["N", 0.6667, 0.1667, 0.2348], ["N", 0.8333, 0.5, 0.2348], ["N", 0.0, 0.8333, 0.2348], ["N", 1.0, 0.3333, 0.2348], ["H", 0.3333, 1.0, 0.2565], ["H", 0.1667, 0.1667, 0.2565], ["H", 0.3333, 0.5, 0.2565], ["H", 0.5, 0.8333, 0.2565], ["H", 0.6667, 0.6667, 0.2565], ["H", 0.6667, 0.1667, 0.2565], ["H", 0.8333, 0.5, 0.2565], ["H", 0.0, 0.8333, 0.2565], ["H", 1.0, 0.3333, 0.2565], ["O", 0.1905, 0.3768, 0.6375], ["O", 0.6716, 0.8945, 0.7974], ["O", 0.6697, 0.2938, 0.6851], ["Sc", 0.3449, 0.8764, 0.663], ["O", 0.6505, 0.317, 0.9622], ["O", 0.412, 0.0462, 0.7973], ["Ta", 0.9942, 0.6776, 0.6621], ["Sc", 0.6995, 0.7374, 0.928], ["O", 0.9153, 0.4935, 0.7392], ["Sc", 0.6477, 0.1569, 0.6526], ["O", 0.9744, 0.8411, 0.6767], ["O", 0.032, 0.0262, 0.9616], ["Sc", 0.1676, 0.988, 0.9423], ["Sc", 0.5145, 0.62, 0.7145], ["O", 0.4295, 0.447, 0.9641], ["O", 0.7029, 0.9272, 0.8533], ["O", 0.8082, 0.1816, 0.7197], ["Sc", 0.1674, 0.8015, 0.8867], ["Ta", 0.2332, 0.9725, 0.772], ["Ta", 0.2632, 0.76, 0.8297], ["O", 0.2902, 0.1768, 0.6369], ["O", 0.4513, 0.2603, 0.8608], ["O", 0.5498, 0.5763, 0.8043], ["Sc", 0.4875, 0.1335, 0.838], ["O", 0.234, 0.3175, 0.8497], ["Sc", 0.2546, 0.1706, 0.8794], ["O", 0.5706, 0.8343, 0.907], ["O", 0.7912, 0.6573, 0.9579], ["O", 0.7106, 0.8273, 0.6342], ["O", 0.2346, 0.5061, 0.9185], ["O", 0.2882, 0.0161, 0.682], ["Ta", 0.5252, 0.2105, 0.9337], ["O", 0.8409, 0.9924, 0.693], ["Sc", 0.5615, 0.4543, 0.8882], ["O", 0.537, 0.9772, 0.7518], ["O", 0.5011, 0.5954, 0.8591], ["O", 0.7187, 0.1823, 0.7904], ["O", 0.3561, 0.5981, 0.7481], ["O", 0.3264, 0.4939, 0.6855], ["O", 0.1558, 0.8562, 0.6377], ["O", 0.488, 0.4696, 0.6373], ["O", 0.1465, 0.2061, 0.9141], ["O", 0.4782, 0.5491, 0.9135], ["O", 0.9721, 0.5079, 0.9599], ["Ta", 0.4804, 0.8687, 0.9396], ["Ta", 0.1403, 0.1796, 0.8198], ["Sc", 0.6509, 0.9685, 0.714], ["O", 0.8167, 0.6016, 0.7828], ["O", 0.8069, 0.1584, 0.6367], ["O", 0.5065, 0.0186, 0.9637], ["Ta", 0.8327, 0.3652, 0.7109], ["O", 0.3661, 0.088, 0.7445], ["Sc", 0.8312, 0.5376, 0.93], ["O", 0.9631, 0.1472, 0.8194], ["O", 0.6164, 0.8279, 0.9598], ["O", 0.1515, 0.3242, 0.9611], ["O", 0.3167, 0.7805, 0.9117], ["O", 0.5254, 0.0189, 0.6893], ["O", 0.1612, 0.823, 0.9601], ["O", 0.8621, 0.5378, 0.6858], ["Sc", 0.6795, 0.0405, 0.8847], ["Ta", 0.1349, 0.02, 0.6619], ["O", 0.7409, 0.6171, 0.9022], ["O", 0.1519, 0.1801, 0.6822], ["Ta", 0.9496, 0.1158, 0.9313], ["O", 0.8299, 0.6392, 0.6369], ["O", 0.2696, 0.6148, 0.8549], ["O", 0.4561, 0.3285, 0.6856], ["O", 0.0204, 0.5468, 0.6368], ["Sc", 0.7579, 0.0733, 0.8202], ["O", 0.4036, 0.712, 0.8099], ["Ta", 0.7512, 0.8198, 0.6716], ["O", 0.8518, 0.1421, 0.961], ["Ta", 0.5699, 0.154, 0.769], ["O", 0.0089, 0.0105, 0.634], ["O", 0.6379, 0.2714, 0.7368], ["O", 0.0994, 0.7134, 0.8485], ["O", 0.0906, 0.8363, 0.7504], ["O", 0.1527, 0.0558, 0.8443], ["O", 0.0251, 0.652, 0.9112], ["Sc", 0.3899, 0.6452, 0.891], ["O", 0.195, 0.7967, 0.794], ["O", 0.9929, 0.3804, 0.6893], ["O", 0.4065, 0.2896, 0.9145], ["O", 0.6499, 0.3252, 0.6334], ["O", 0.3639, 0.9196, 0.8514], ["Ta", 0.6237, 0.4984, 0.7792], ["O", 0.857, 0.9295, 0.9204], ["Sc", 0.9901, 0.204, 0.7025], ["Ta", 0.3312, 0.3554, 0.6616], ["O", 0.0991, 0.5242, 0.7798], ["O", 0.5813, 0.8023, 0.6849], ["O", 0.6602, 0.3546, 0.9097], ["O", 0.2424, 0.3686, 0.7955], ["O", 0.2029, 0.9863, 0.9007], ["Sc", 0.6608, 0.4601, 0.6635], ["O", 0.3218, 0.6956, 0.6389], ["O", 0.1647, 0.0832, 0.7867], ["O", 0.6734, 0.6343, 0.6864], ["O", 0.6193, 0.7958, 0.7374], ["O", 0.5377, 0.0614, 0.9138], ["Sc", 0.1757, 0.5328, 0.6624], ["O", 0.3417, 0.7127, 0.9626], ["O", 0.5581, 0.3128, 0.7909], ["O", 0.8627, 0.1618, 0.9022], ["O", 0.1591, 0.6982, 0.681], ["O", 0.3502, 0.1437, 0.9595], ["O", 0.4765, 0.0035, 0.6335], ["Sc", 0.1505, 0.6297, 0.9394], ["Ta", 0.3018, 0.3876, 0.9339], ["Sc", 0.4664, 0.1614, 0.7049], ["O", 0.0989, 0.3062, 0.7381], ["Sc", 0.6125, 0.7609, 0.8297], ["O", 0.6592, 0.1396, 0.8497], ["Ta", 0.1962, 0.4478, 0.7639], ["Sc", 0.5124, 0.7995, 0.7699], ["O", 0.5597, 0.5074, 0.7436], ["Sc", 0.0043, 0.6425, 0.7686], ["Sc", 0.3445, 0.5092, 0.8309]]}, "structure_after_r2scan": {"lattice_angstrom": [[9.567, 5.524, 0.0], [-9.567, 5.524, 0.0], [0.0, 0.0, 46.978]], "sites_fractional": [["Ga", 0.0026, 0.5052, 0.5976], ["Ga", 0.167, 0.837, 0.5973], ["Ga", 0.9992, 0.0019, 0.5966], ["Ga", 0.1693, 0.3381, 0.5983], ["Ga", 0.337, 0.6734, 0.5996], ["Ga", 0.3311, 0.1685, 0.5972], ["Ga", 0.5009, 0.4989, 0.5975], ["Ga", 0.6722, 0.8348, 0.5967], ["Ga", 0.4992, 0.0007, 0.5951], ["Ga", 0.6667, 0.3331, 0.5952], ["Ga", 0.834, 0.6653, 0.5979], ["Ga", 0.8345, 0.167, 0.5982], ["N", 0.1707, 0.6721, 0.584], ["N", 0.3314, 0.0027, 0.5834], ["N", 0.166, 0.1711, 0.5836], ["N", 0.3369, 0.5058, 0.5848], ["N", 0.504, 0.834, 0.5841], ["N", 0.4978, 0.3323, 0.5832], ["N", 0.6674, 0.664, 0.584], ["N", 0.835, 0.0023, 0.583], ["N", 0.6678, 0.1665, 0.5826], ["N", 0.8356, 0.501, 0.5833], ["N", 0.9989, 0.8331, 0.5838], ["N", 0.0024, 0.3373, 0.5849], ["Ga", 0.1676, 0.6676, 0.5425], ["Ga", 0.3326, 0.0005, 0.5419], ["Ga", 0.1665, 0.1677, 0.5422], ["Ga", 0.3339, 0.5012, 0.5428], ["Ga", 0.5002, 0.8326, 0.5423], ["Ga", 0.4993, 0.3331, 0.5419], ["Ga", 0.6669, 0.6659, 0.5423], ["Ga", 0.8336, 0.0007, 0.5419], ["Ga", 0.6674, 0.1666, 0.5417], ["Ga", 0.8342, 0.5006, 0.542], ["Ga", 0.9997, 0.833, 0.5423], ["Ga", 0.0003, 0.3338, 0.5428], ["N", 0.0, 0.5, 0.5283], ["N", 0.1667, 0.8333, 0.5283], ["N", 0.0, 0.0, 0.5283], ["N", 0.1667, 0.3333, 0.5283], ["N", 0.3333, 0.6667, 0.5283], ["N", 0.3333, 0.1667, 0.5283], ["N", 0.5, 0.5, 0.5283], ["N", 0.6667, 0.8333, 0.5283], ["N", 0.5, 0.0, 0.5283], ["N", 0.6667, 0.3333, 0.5283], ["N", 0.8333, 0.6667, 0.5283], ["N", 0.8333, 0.1667, 0.5283], ["Ga", 0.0, 0.5, 0.4867], ["Ga", 0.1667, 0.8333, 0.4867], ["Ga", 0.0, 0.0, 0.4867], ["Ga", 0.1667, 0.3333, 0.4867], ["Ga", 0.3333, 0.6667, 0.4867], ["Ga", 0.3333, 0.1667, 0.4867], ["Ga", 0.5, 0.5, 0.4867], ["Ga", 0.6667, 0.8333, 0.4867], ["Ga", 0.5, 0.0, 0.4867], ["Ga", 0.6667, 0.3333, 0.4867], ["Ga", 0.8333, 0.6667, 0.4867], ["Ga", 0.8333, 0.1667, 0.4867], ["N", 0.1667, 0.6667, 0.4731], ["N", 0.3333, 1.0, 0.4731], ["N", 0.1667, 0.1667, 0.4731], ["N", 0.3333, 0.5, 0.4731], ["N", 0.5, 0.8333, 0.4731], ["N", 0.5, 0.3333, 0.4731], ["N", 0.6667, 0.6667, 0.4731], ["N", 0.8333, 1.0, 0.4731], ["N", 0.6667, 0.1667, 0.4731], ["N", 0.8333, 0.5, 0.4731], ["N", 0.0, 0.8333, 0.4731], ["N", 1.0, 0.3333, 0.4731], ["Ga", 0.1667, 0.6667, 0.4314], ["Ga", 0.3333, 1.0, 0.4314], ["Ga", 0.1667, 0.1667, 0.4314], ["Ga", 0.3333, 0.5, 0.4314], ["Ga", 0.5, 0.8333, 0.4314], ["Ga", 0.5, 0.3333, 0.4314], ["Ga", 0.6667, 0.6667, 0.4314], ["Ga", 0.8333, 1.0, 0.4314], ["Ga", 0.6667, 0.1667, 0.4314], ["Ga", 0.8333, 0.5, 0.4314], ["Ga", 0.0, 0.8333, 0.4314], ["Ga", 1.0, 0.3333, 0.4314], ["N", 0.0, 0.5, 0.4178], ["N", 0.1667, 0.8333, 0.4178], ["N", 0.0, 0.0, 0.4178], ["N", 0.1667, 0.3333, 0.4178], ["N", 0.3333, 0.6667, 0.4178], ["N", 0.3333, 0.1667, 0.4178], ["N", 0.5, 0.5, 0.4178], ["N", 0.6667, 0.8333, 0.4178], ["N", 0.5, 0.0, 0.4178], ["N", 0.6667, 0.3333, 0.4178], ["N", 0.8333, 0.6667, 0.4178], ["N", 0.8333, 0.1667, 0.4178], ["Ga", 0.0, 0.5, 0.3761], ["Ga", 0.1667, 0.8333, 0.3761], ["Ga", 0.0, 0.0, 0.3761], ["Ga", 0.1667, 0.3333, 0.3761], ["Ga", 0.3333, 0.6667, 0.3761], ["Ga", 0.3333, 0.1667, 0.3761], ["Ga", 0.5, 0.5, 0.3761], ["Ga", 0.6667, 0.8333, 0.3761], ["Ga", 0.5, 0.0, 0.3761], ["Ga", 0.6667, 0.3333, 0.3761], ["Ga", 0.8333, 0.6667, 0.3761], ["Ga", 0.8333, 0.1667, 0.3761], ["N", 0.1667, 0.6667, 0.3625], ["N", 0.3333, 1.0, 0.3625], ["N", 0.1667, 0.1667, 0.3625], ["N", 0.3333, 0.5, 0.3625], ["N", 0.5, 0.8333, 0.3625], ["N", 0.5, 0.3333, 0.3625], ["N", 0.6667, 0.6667, 0.3625], ["N", 0.8333, 1.0, 0.3625], ["N", 0.6667, 0.1667, 0.3625], ["N", 0.8333, 0.5, 0.3625], ["N", 0.0, 0.8333, 0.3625], ["N", 1.0, 0.3333, 0.3625], ["H", 0.3333, 1.0, 0.3408], ["H", 0.1667, 0.1667, 0.3408], ["H", 0.3333, 0.5, 0.3408], ["H", 0.5, 0.8333, 0.3408], ["H", 0.6667, 0.6667, 0.3408], ["H", 0.6667, 0.1667, 0.3408], ["H", 0.8333, 0.5, 0.3408], ["H", 0.0, 0.8333, 0.3408], ["H", 1.0, 0.3333, 0.3408], ["Ga", 0.9971, 0.4998, 0.9993], ["Ga", 0.168, 0.832, 0.9991], ["Ga", 0.0056, 0.0017, 0.9997], ["Ga", 0.165, 0.3324, 0.9994], ["Ga", 0.3387, 0.674, 0.0017], ["Ga", 0.3404, 0.1663, 0.9998], ["Ga", 0.495, 0.4965, 0.9998], ["Ga", 0.6652, 0.8345, 0.9997], ["Ga", 0.5012, 0.0033, 0.0026], ["Ga", 0.6691, 0.3343, 0.0027], ["Ga", 0.832, 0.6685, 0.9979], ["Ga", 0.8363, 0.1651, 0.9999], ["N", 0.1666, 0.6658, 0.0134], ["N", 0.3324, 0.9981, 0.0145], ["N", 0.1732, 0.1697, 0.0133], ["N", 0.3307, 0.5017, 0.0133], ["N", 0.5042, 0.8381, 0.0151], ["N", 0.5011, 0.3342, 0.0141], ["N", 0.6631, 0.6654, 0.0123], ["N", 0.8358, 0.9971, 0.0133], ["N", 0.6719, 0.1678, 0.0145], ["N", 0.8341, 0.5044, 0.0136], ["N", 0.0004, 0.8322, 0.0128], ["N", 0.0001, 0.3345, 0.0133], ["Ga", 0.1663, 0.6667, 0.055], ["Ga", 0.3324, 0.9994, 0.0556], ["Ga", 0.1678, 0.1671, 0.0549], ["Ga", 0.3326, 0.4998, 0.0551], ["Ga", 0.501, 0.834, 0.056], ["Ga", 0.4995, 0.3332, 0.0555], ["Ga", 0.6665, 0.6665, 0.0545], ["Ga", 0.8337, 0.9994, 0.055], ["Ga", 0.668, 0.1668, 0.0558], ["Ga", 0.8342, 0.5017, 0.0551], ["Ga", 0.9999, 0.8329, 0.0545], ["Ga", 0.0002, 0.3339, 0.0549], ["N", 0.0, 0.5, 0.0689], ["N", 0.1667, 0.8333, 0.0689], ["N", 0.0, 0.0, 0.0689], ["N", 0.1667, 0.3333, 0.0689], ["N", 0.3333, 0.6667, 0.0689], ["N", 0.3333, 0.1667, 0.0689], ["N", 0.5, 0.5, 0.0689], ["N", 0.6667, 0.8333, 0.0689], ["N", 0.5, 0.0, 0.0689], ["N", 0.6667, 0.3333, 0.0689], ["N", 0.8333, 0.6667, 0.0689], ["N", 0.8333, 0.1667, 0.0689], ["Ga", 0.0, 0.5, 0.1106], ["Ga", 0.1667, 0.8333, 0.1106], ["Ga", 0.0, 0.0, 0.1106], ["Ga", 0.1667, 0.3333, 0.1106], ["Ga", 0.3333, 0.6667, 0.1106], ["Ga", 0.3333, 0.1667, 0.1106], ["Ga", 0.5, 0.5, 0.1106], ["Ga", 0.6667, 0.8333, 0.1106], ["Ga", 0.5, 0.0, 0.1106], ["Ga", 0.6667, 0.3333, 0.1106], ["Ga", 0.8333, 0.6667, 0.1106], ["Ga", 0.8333, 0.1667, 0.1106], ["N", 0.1667, 0.6667, 0.1242], ["N", 0.3333, 1.0, 0.1242], ["N", 0.1667, 0.1667, 0.1242], ["N", 0.3333, 0.5, 0.1242], ["N", 0.5, 0.8333, 0.1242], ["N", 0.5, 0.3333, 0.1242], ["N", 0.6667, 0.6667, 0.1242], ["N", 0.8333, 1.0, 0.1242], ["N", 0.6667, 0.1667, 0.1242], ["N", 0.8333, 0.5, 0.1242], ["N", 0.0, 0.8333, 0.1242], ["N", 1.0, 0.3333, 0.1242], ["Ga", 0.1667, 0.6667, 0.1659], ["Ga", 0.3333, 1.0, 0.1659], ["Ga", 0.1667, 0.1667, 0.1659], ["Ga", 0.3333, 0.5, 0.1659], ["Ga", 0.5, 0.8333, 0.1659], ["Ga", 0.5, 0.3333, 0.1659], ["Ga", 0.6667, 0.6667, 0.1659], ["Ga", 0.8333, 1.0, 0.1659], ["Ga", 0.6667, 0.1667, 0.1659], ["Ga", 0.8333, 0.5, 0.1659], ["Ga", 0.0, 0.8333, 0.1659], ["Ga", 1.0, 0.3333, 0.1659], ["N", 0.0, 0.5, 0.1795], ["N", 0.1667, 0.8333, 0.1795], ["N", 0.0, 0.0, 0.1795], ["N", 0.1667, 0.3333, 0.1795], ["N", 0.3333, 0.6667, 0.1795], ["N", 0.3333, 0.1667, 0.1795], ["N", 0.5, 0.5, 0.1795], ["N", 0.6667, 0.8333, 0.1795], ["N", 0.5, 0.0, 0.1795], ["N", 0.6667, 0.3333, 0.1795], ["N", 0.8333, 0.6667, 0.1795], ["N", 0.8333, 0.1667, 0.1795], ["Ga", 0.0, 0.5, 0.2211], ["Ga", 0.1667, 0.8333, 0.2211], ["Ga", 0.0, 0.0, 0.2211], ["Ga", 0.1667, 0.3333, 0.2211], ["Ga", 0.3333, 0.6667, 0.2211], ["Ga", 0.3333, 0.1667, 0.2211], ["Ga", 0.5, 0.5, 0.2211], ["Ga", 0.6667, 0.8333, 0.2211], ["Ga", 0.5, 0.0, 0.2211], ["Ga", 0.6667, 0.3333, 0.2211], ["Ga", 0.8333, 0.6667, 0.2211], ["Ga", 0.8333, 0.1667, 0.2211], ["N", 0.1667, 0.6667, 0.2348], ["N", 0.3333, 1.0, 0.2348], ["N", 0.1667, 0.1667, 0.2348], ["N", 0.3333, 0.5, 0.2348], ["N", 0.5, 0.8333, 0.2348], ["N", 0.5, 0.3333, 0.2348], ["N", 0.6667, 0.6667, 0.2348], ["N", 0.8333, 1.0, 0.2348], ["N", 0.6667, 0.1667, 0.2348], ["N", 0.8333, 0.5, 0.2348], ["N", 0.0, 0.8333, 0.2348], ["N", 1.0, 0.3333, 0.2348], ["H", 0.3333, 1.0, 0.2565], ["H", 0.1667, 0.1667, 0.2565], ["H", 0.3333, 0.5, 0.2565], ["H", 0.5, 0.8333, 0.2565], ["H", 0.6667, 0.6667, 0.2565], ["H", 0.6667, 0.1667, 0.2565], ["H", 0.8333, 0.5, 0.2565], ["H", 0.0, 0.8333, 0.2565], ["H", 1.0, 0.3333, 0.2565], ["O", 0.1999, 0.3715, 0.6377], ["O", 0.6933, 0.8907, 0.8033], ["O", 0.683, 0.2896, 0.6858], ["Sc", 0.3598, 0.8727, 0.6637], ["O", 0.6679, 0.325, 0.9637], ["O", 0.4227, 0.0472, 0.7984], ["Ta", 0.0065, 0.6744, 0.6623], ["Sc", 0.7393, 0.7597, 0.9291], ["O", 0.9273, 0.4943, 0.7385], ["Sc", 0.6599, 0.1542, 0.6528], ["O", 0.9913, 0.8381, 0.6778], ["O", 0.0392, 0.0197, 0.9608], ["Sc", 0.1918, 0.0026, 0.9408], ["Sc", 0.5388, 0.628, 0.714], ["O", 0.4451, 0.462, 0.9618], ["O", 0.793, 0.9398, 0.8557], ["O", 0.8314, 0.1799, 0.7204], ["Sc", 0.1913, 0.802, 0.8854], ["Ta", 0.2479, 0.9745, 0.7726], ["Ta", 0.2781, 0.7541, 0.8281], ["O", 0.2985, 0.1701, 0.6366], ["O", 0.4924, 0.2479, 0.8602], ["O", 0.583, 0.596, 0.8023], ["Sc", 0.5364, 0.1214, 0.8378], ["O", 0.2935, 0.3352, 0.8474], ["Sc", 0.2909, 0.1708, 0.8773], ["O", 0.5897, 0.812, 0.9075], ["O", 0.8155, 0.6699, 0.9586], ["O", 0.7147, 0.8259, 0.6342], ["O", 0.257, 0.5173, 0.9211], ["O", 0.3028, 0.0127, 0.6824], ["Ta", 0.5579, 0.2006, 0.9354], ["O", 0.8608, 0.9925, 0.6924], ["Sc", 0.5913, 0.422, 0.8895], ["O", 0.5712, 0.9788, 0.7552], ["O", 0.5433, 0.6407, 0.8563], ["O", 0.7039, 0.1693, 0.8002], ["O", 0.3848, 0.6058, 0.7461], ["O", 0.3412, 0.4928, 0.6848], ["O", 0.1673, 0.8544, 0.6377], ["O", 0.4979, 0.4656, 0.6372], ["O", 0.1829, 0.2061, 0.915], ["O", 0.4557, 0.4921, 0.903], ["O", 0.9923, 0.5173, 0.9604], ["Ta", 0.5037, 0.87, 0.938], ["Ta", 0.176, 0.1986, 0.8192], ["Sc", 0.6742, 0.9674, 0.715], ["O", 0.8413, 0.6083, 0.7833], ["O", 0.8177, 0.1571, 0.6364], ["O", 0.5174, 0.0198, 0.9632], ["Ta", 0.8466, 0.3602, 0.7112], ["O", 0.391, 0.0825, 0.7456], ["Sc", 0.8542, 0.5426, 0.9312], ["O", 0.0037, 0.1801, 0.8191], ["O", 0.6374, 0.8318, 0.9601], ["O", 0.15, 0.3121, 0.9598], ["O", 0.3423, 0.7862, 0.911], ["O", 0.541, 0.0147, 0.6902], ["O", 0.1763, 0.833, 0.9597], ["O", 0.8747, 0.5319, 0.6854], ["Sc", 0.7483, 0.0294, 0.8888], ["Ta", 0.1497, 0.0161, 0.6617], ["O", 0.746, 0.6107, 0.905], ["O", 0.1688, 0.1777, 0.6822], ["Ta", 0.9833, 0.1444, 0.9348], ["O", 0.8428, 0.6437, 0.6373], ["O", 0.2933, 0.6141, 0.8536], ["O", 0.4694, 0.3234, 0.6852], ["O", 0.0309, 0.5439, 0.6367], ["Sc", 0.7947, 0.0755, 0.8238], ["O", 0.3915, 0.6967, 0.8041], ["Ta", 0.7726, 0.8216, 0.6704], ["O", 0.8617, 0.1493, 0.9618], ["Ta", 0.5815, 0.1473, 0.7706], ["O", 0.0121, 0.9995, 0.6353], ["O", 0.6612, 0.2615, 0.7378], ["O", 0.1163, 0.707, 0.8484], ["O", 0.1107, 0.8426, 0.7493], ["O", 0.1702, 0.066, 0.8445], ["O", 0.0455, 0.6596, 0.9113], ["Sc", 0.4114, 0.6415, 0.8883], ["O", 0.2014, 0.8013, 0.7947], ["O", 0.0076, 0.3765, 0.6891], ["O", 0.445, 0.2614, 0.9147], ["O", 0.6616, 0.3231, 0.6338], ["O", 0.3867, 0.9119, 0.8498], ["Ta", 0.6495, 0.5066, 0.7774], ["O", 0.868, 0.9583, 0.9185], ["Sc", 0.0112, 0.2051, 0.7032], ["Ta", 0.343, 0.3521, 0.662], ["O", 0.119, 0.5308, 0.7772], ["O", 0.6025, 0.8031, 0.686], ["O", 0.7023, 0.3485, 0.9115], ["O", 0.276, 0.3834, 0.7939], ["O", 0.2261, 0.9853, 0.8995], ["Sc", 0.6725, 0.4565, 0.6642], ["O", 0.3321, 0.693, 0.6388], ["O", 0.1852, 0.0922, 0.7862], ["O", 0.6924, 0.636, 0.6854], ["O", 0.6512, 0.7996, 0.7387], ["O", 0.5882, 0.0552, 0.9154], ["Sc", 0.1872, 0.5285, 0.6623], ["O", 0.3601, 0.7248, 0.9631], ["O", 0.577, 0.3212, 0.7878], ["O", 0.92, 0.2017, 0.9042], ["O", 0.1717, 0.6949, 0.6811], ["O", 0.3685, 0.146, 0.9609], ["O", 0.4874, 0.0016, 0.6339], ["Sc", 0.1716, 0.6439, 0.9401], ["Ta", 0.3164, 0.3906, 0.9319], ["Sc", 0.4826, 0.1563, 0.7052], ["O", 0.1278, 0.3166, 0.7376], ["Sc", 0.7025, 0.7698, 0.8331], ["O", 0.691, 0.1091, 0.8556], ["Ta", 0.2245, 0.4601, 0.7628], ["Sc", 0.5467, 0.7962, 0.7726], ["O", 0.591, 0.5144, 0.7415], ["Sc", 0.0249, 0.6473, 0.7669], ["Sc", 0.3909, 0.5337, 0.8274]]}, "definitions": "The barrier for holes is the channel's valence edge less the insulator's, and that for electrons is the insulator's conduction edge less the channel's. By our own rule, the glass's valence edge passes over one filled level for every 20 anions, which in oxides usually puts it 0.2 to 0.7 eV under the highest, and with nitrogen can put it further. Its conduction edge passes over up to as many empty levels that are spread over fewer than ten atoms.", "run_times": ["r²SCAN and HSE06 on the channel's crystal (4 atoms): 11 s on 16 vCPUs (Intel Xeon).", "melt, quench and vibrations of the glass with PET-MAD, 6 runs (104 atoms): 848 to 2,731 s each on 4 vCPUs (AMD EPYC, Intel Xeon).", "r²SCAN relaxation of the glass in the DFT code, 6 runs (104 atoms): 116 to 658 s each on 16 vCPUs (AMD EPYC, Intel Xeon).", "levels of the glass in the DFT code, once with HSE06 and twice with dielectric-dependent PBE0, 6 runs (104 atoms): 251 to 586 s each on 16 vCPUs (AMD EPYC, Intel Xeon).", "melt and quench of the insulator on the channel with PET-MAD, 10 runs (287 atoms): 589 to 1,990 s each on 16 vCPUs (AMD EPYC, Intel Xeon).", "r²SCAN relaxation of the stack in the DFT code, 10 runs (377 atoms): 336 to 905 s each on 16 vCPUs (AMD EPYC, Intel Xeon)."]}